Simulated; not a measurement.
{"material": "amorphous SiO₂/largely crystalline HfO₂ with an oxide layer of 75% Ac and 25% Ce", "family": "dipole layers between amorphous silica and largely crystalline hafnia", "design": {"dopant": "Ac", "codopant": "Ce", "share": 25}, "added_cations_1e14_per_cm2": {"Ac": 5.44, "Ce": 1.81}, "method": "Learned potentials made this structure. NEP89 quenched the two films, and PET-MAD relaxed them, and then, with every mass set to 25 u, melted the middle of the stack at 5000 K, held it at 3200 K for 4.5 ps, cooled it to 1400 K in 9 ps and then to 100 K, and relaxed it. r²SCAN at 500 eV (PAW, Γ point, dipole correction) then relaxed it for up to 12 steps, towards 0.12 eV/Å. Atoms tagged 0 stayed where the potentials put them, and those tagged 2 moved as one body. The undoped stacks' and crystalline oxides' values were calculated beforehand in the DFT code, with the same PAW files. A threshold shift is the vacuum step of a blank, which is the same stack with a layer of HfO₂, less this stack's.", "check_against_measurements": "This method missed its check: for six elements, differences between mean shifts were 0.32 V off, where 0.25 was allowed and predicting no change gives 0.44. That supports a large change's direction, and not its size. The other quantities are unchecked. No measured shift was compared for Ac. No measured shift was compared for Ce.", "limits": "There is no silicon channel, gate metal or fixed charge, and the layer was put at the interface by hand. The potentials have no explicit long-range electrostatics. PET-MAD's energies favour large dipoles more than r²SCAN's do, so it probably exaggerates differences between layers. The slab's free faces can set its gap. The melt's height is fixed by an assumed volume for each oxide, which the added thickness mostly repeats.", "note": "This is one small glass. Its step scatters from glass to glass by 0.6 to 1.2 V, depending on the layer, so only the mean of many is a prediction. A state's shares are as the DFT code divides it among the atoms, and another division would give other shares.", "zero_of_the_shifts": "The blank only adds HfO₂ to HfO₂, which should shift nothing, yet its vacuum step lies 0.26 ± 0.05 V from that of the stack with no layer, for an unknown cause. So the zero of these shifts is unsure by about that much, and those from the blank were mostly more negative than the measured ones.", "threshold_shift_of_all_cells_V": {"mean": -0.518, "standard_error": 0.067, "cells": 126, "mean_from_the_stack_with_no_layer": -0.249}, "left_out_of_the_mean_because": "the gap was under 0.2 eV", "r2SCAN": {"vacuum_step_hafnia_less_silica_eV": 0.109, "slab_gap_eV": 0.091, "highest_filled_state_shares": {"Si": 0.0, "O": 0.93, "Hf": 0.03, "Ac": 0.03, "Ce": 0.01}, "lowest_empty_state_shares": {"Si": 0.0, "O": 0.04, "Hf": 0.0, "Ac": 0.0, "Ce": 0.95}, "threshold_shift_V": -1.376, "largest_force_left_eV_per_angstrom": 0.085, "dopants": {"Ac": {"effective_coordination_number": 5.24, "oxygen_bond_angstrom": 2.5, "share_of_its_oxygens_on_Si": 0.54, "share_of_its_oxygens_on_Hf": 0.54}, "Ce": {"effective_coordination_number": 5.05, "oxygen_bond_angstrom": 2.275, "share_of_its_oxygens_on_Si": 0.5, "share_of_its_oxygens_on_Hf": 0.5}}, "Si_O_Si_bridges": 40, "oxygens_on_one_Si": 16, "O_O_bonds": 0}, "structure_from_the_learned_potentials": {"cell_angstrom": [10.5, 10.5, 30.0], "elements": "Si O Si O O O O O O Si O O Si O O O Si O O O Si O O O Si O O O O O Si O Si Si Si Si Si Si O O O O O Si Si O O O Si O O Si O Si Si O O Si O Si O O O O Si O O O O O Si O O O O Hf O O O O Hf O O Hf O Hf Hf O O O O O Hf O Hf O Hf O Hf Hf Hf O Hf O Hf O Hf O Hf O O Hf O O Hf O Hf O O O O O O Hf Hf Hf Hf O O O O Hf O O O O O O O O O Hf O O Ac Ac O Ce Ac O O O O O O Ce Ac O O O O Ac O O Ac", "tags": "110101100111101110000000111110101111000111001001001010011001101110010001122221121222121211112112111212122211222112112211121112211222222211112212111111111111111111111", "positions_angstrom": [[6.635, 5.661, 11.938], [6.006, 2.479, 12.277], [9.562, 9.841, 6.671], [9.186, 7.828, 12.262], [8.583, 8.67, 6.063], [7.768, 4.413, 11.966], [1.352, 2.944, 9.951], [3.155, 3.699, 8.226], [9.185, 4.072, 5.966], [3.052, 6.945, 11.12], [10.152, 0.088, 14.018], [7.698, 10.049, 12.99], [6.502, 7.86, 9.706], [2.905, 9.26, 7.958], [4.024, 10.255, 10.417], [5.559, 3.387, 9.924], [3.615, 9.07, 9.391], [1.441, 1.63, 7.662], [7.373, 2.01, 6.145], [2.531, 6.176, 7.676], [7.741, 3.559, 6.597], [5.068, 5.57, 7.956], [2.299, 7.861, 5.735], [6.284, 1.317, 8.417], [8.639, 0.599, 13.896], [3.426, 5.704, 10.086], [7.008, 8.95, 10.84], [5.21, 4.896, 12.109], [4.272, 7.582, 12.015], [8.574, 0.166, 7.688], [5.415, 8.698, 16.487], [7.752, 3.458, 8.253], [3.738, 0.23, 15.028], [6.82, 2.599, 9.244], [4.92, 3.437, 11.432], [7.607, 2.758, 11.928], [7.122, 0.737, 7.16], [2.515, 6.272, 6.058], [0.587, 4.054, 7.681], [2.581, 1.112, 15.652], [4.911, 0.934, 14.126], [2.476, 8.186, 10.196], [2.121, 0.061, 5.757], [1.067, 1.28, 6.093], [7.024, 6.921, 14.883], [4.037, 5.784, 5.581], [10.129, 0.573, 5.758], [9.506, 10.084, 11.053], [3.575, 5.255, 8.51], [0.416, 9.106, 7.182], [3.423, 3.027, 11.594], [7.108, 8.424, 6.762], [6.895, 6.47, 13.306], [5.492, 5.781, 6.395], [1.964, 9.177, 6.632], [4.974, 8.149, 9.252], [4.394, 7.464, 16.692], [1.657, 3.068, 8.398], [7.347, 8.009, 8.321], [1.774, 2.736, 11.516], [6.735, 6.45, 10.53], [6.373, 9.893, 6.602], [1.873, 6.706, 12.202], [8.48, 2.07, 13.068], [8.426, 9.144, 11.735], [0.985, 2.749, 5.384], [1.237, 5.369, 5.51], [7.831, 2.188, 10.452], [6.233, 7.219, 6.129], [6.572, 4.59, 6.069], [0.334, 4.105, 6.081], [8.106, 0.963, 15.362], [7.481, 9.553, 20.436], [2.333, 8.1, 22.796], [0.57, 3.167, 24.611], [4.082, 6.986, 23.083], [5.828, 5.58, 22.597], [0.468, 9.364, 20.815], [1.825, 0.825, 18.775], [7.586, 0.36, 24.548], [4.79, 5.472, 17.383], [4.078, 3.171, 24.609], [0.577, 0.358, 24.554], [4.076, 1.736, 23.084], [7.858, 3.748, 17.443], [0.582, 6.984, 23.089], [9.15, 5.52, 20.493], [7.574, 3.17, 24.607], [7.731, 1.539, 20.96], [6.487, 5.701, 15.864], [3.578, 5.067, 15.674], [2.078, 3.814, 19.951], [9.325, 4.319, 24.184], [4.522, 9.534, 19.907], [7.856, 2.714, 19.215], [2.321, 0.323, 22.599], [9.387, 0.035, 20.443], [9.694, 3.882, 19.528], [8.762, 5.405, 16.681], [2.324, 4.318, 24.184], [2.404, 5.817, 20.138], [5.826, 2.851, 22.789], [1.724, 4.811, 16.478], [4.075, 5.61, 24.55], [0.572, 1.733, 23.082], [4.089, 8.419, 24.611], [7.534, 8.099, 19.066], [8.88, 6.565, 18.686], [5.827, 4.32, 24.178], [7.582, 8.419, 24.609], [5.833, 8.103, 22.788], [5.813, 5.608, 20.467], [0.5, 6.292, 20.774], [9.325, 5.579, 22.604], [0.345, 7.767, 18.216], [6.188, 1.568, 18.861], [9.335, 9.572, 24.18], [9.336, 8.101, 22.796], [0.877, 8.811, 16.71], [0.381, 1.528, 20.998], [7.378, 4.288, 20.431], [0.587, 8.416, 24.616], [1.244, 5.886, 14.815], [5.841, 0.376, 20.504], [0.705, 2.558, 19.331], [7.578, 1.735, 23.078], [5.835, 9.568, 24.179], [7.557, 6.861, 20.92], [4.69, 4.483, 19.315], [5.83, 0.327, 22.597], [7.573, 5.612, 24.556], [7.582, 6.986, 23.084], [4.079, 0.36, 24.553], [2.323, 2.847, 22.799], [9.331, 0.326, 22.593], [2.319, 5.575, 22.601], [4.161, 1.493, 20.917], [4.571, 10.067, 16.294], [4.064, 6.627, 20.969], [6.11, 6.555, 18.698], [0.576, 5.608, 24.561], [2.334, 9.569, 24.185], [9.367, 9.086, 18.759], [9.324, 2.854, 22.791], [0.385, 0.569, 16.469], [0.979, 9.604, 12.181], [2.026, 7.739, 19.273], [5.073, 10.046, 12.366], [6.73, 2.947, 15.362], [0.936, 3.775, 12.378], [9.4, 1.373, 18.793], [1.665, 1.203, 11.916], [3.221, 9.545, 13.976], [6.064, 8.252, 14.973], [1.161, 3.045, 17.245], [2.444, 9.816, 20.433], [3.884, 2.281, 18.478], [9.021, 4.352, 15.071], [2.779, 5.547, 18.037], [6.623, 8.913, 17.5], [0.178, 5.901, 17.223], [10.18, 5.552, 13.147], [5.133, 3.499, 16.903], [8.528, 7.07, 15.416], [3.304, 6.997, 14.349]]}, "structure_after_r2SCAN": {"cell_angstrom": [10.5, 10.5, 30.0], "elements": "Si O Si O O O O O O Si O O Si O O O Si O O O Si O O O Si O O O O O Si O Si Si Si Si Si Si O O O O O Si Si O O O Si O O Si O Si Si O O Si O Si O O O O Si O O O O O Si O O O O Hf O O O O Hf O O Hf O Hf Hf O O O O O Hf O Hf O Hf O Hf Hf Hf O Hf O Hf O Hf O Hf O O Hf O O Hf O Hf O O O O O O Hf Hf Hf Hf O O O O Hf O O O O O O O O O Hf O O Ac Ac O Ce Ac O O O O O O Ce Ac O O O O Ac O O Ac", "tags": "110101100111101110000000111110101111000111001001001010011001101110010001122221121222121211112112111212122211222112112211121112211222222211112212111111111111111111111", "positions_angstrom": [[6.591, 5.564, 11.861], [5.942, 2.405, 12.275], [9.562, 9.841, 6.671], [9.118, 7.75, 12.108], [8.583, 8.67, 6.063], [7.706, 4.308, 11.934], [1.326, 2.942, 9.94], [3.155, 3.699, 8.226], [9.185, 4.072, 5.966], [2.953, 6.861, 11.057], [9.996, -0.169, 13.872], [7.517, 9.882, 12.926], [6.442, 7.742, 9.647], [2.905, 9.26, 7.958], [4.043, 10.069, 10.497], [5.531, 3.352, 9.921], [3.608, 8.978, 9.378], [1.441, 1.63, 7.662], [7.373, 2.01, 6.145], [2.531, 6.176, 7.676], [7.741, 3.559, 6.597], [5.068, 5.57, 7.956], [2.299, 7.861, 5.735], [6.284, 1.317, 8.417], [8.51, 0.406, 13.815], [3.408, 5.634, 10.076], [6.851, 8.806, 10.821], [5.153, 4.835, 12.087], [4.224, 7.495, 11.906], [8.574, 0.166, 7.688], [5.043, 8.384, 16.385], [7.752, 3.458, 8.253], [3.444, -0.08, 14.892], [6.809, 2.596, 9.243], [4.868, 3.358, 11.427], [7.541, 2.647, 11.91], [7.122, 0.737, 7.16], [2.515, 6.272, 6.058], [0.587, 4.054, 7.681], [2.28, 0.81, 15.454], [4.694, 0.561, 13.983], [2.428, 8.088, 10.105], [2.121, 0.061, 5.757], [1.067, 1.28, 6.093], [6.751, 6.72, 14.798], [4.037, 5.784, 5.581], [10.129, 0.573, 5.758], [9.292, 10.051, 10.938], [3.575, 5.255, 8.51], [0.416, 9.106, 7.182], [3.368, 2.983, 11.586], [7.108, 8.424, 6.762], [6.883, 6.46, 13.162], [5.492, 5.781, 6.395], [1.964, 9.177, 6.632], [4.928, 8.037, 9.151], [4.066, 7.116, 16.547], [1.657, 3.068, 8.398], [7.347, 8.009, 8.321], [1.722, 2.65, 11.51], [6.681, 6.307, 10.417], [6.373, 9.893, 6.602], [1.769, 6.594, 12.096], [8.39, 1.897, 13.022], [8.301, 9.05, 11.65], [0.985, 2.749, 5.384], [1.237, 5.369, 5.51], [7.801, 2.125, 10.429], [6.233, 7.219, 6.129], [6.572, 4.59, 6.069], [0.334, 4.105, 6.081], [7.995, 0.736, 15.287], [7.084, 9.136, 20.398], [1.971, 7.6, 22.634], [0.208, 2.666, 24.449], [3.72, 6.486, 22.92], [5.466, 5.08, 22.435], [0.088, 8.868, 20.246], [1.556, 0.475, 18.646], [7.224, -0.141, 24.386], [4.492, 5.068, 17.242], [3.716, 2.67, 24.447], [0.215, -0.143, 24.392], [3.714, 1.235, 22.922], [7.612, 3.57, 17.368], [0.22, 6.483, 22.927], [8.793, 5.113, 20.36], [7.212, 2.669, 24.445], [7.392, 1.133, 20.782], [6.079, 5.431, 15.538], [3.214, 4.629, 15.594], [1.791, 3.405, 19.852], [8.963, 3.819, 24.022], [4.251, 9.16, 19.597], [7.538, 2.356, 19.041], [1.959, -0.177, 22.437], [8.984, -0.36, 20.234], [9.393, 3.479, 19.46], [8.57, 5.237, 16.672], [1.962, 3.818, 24.022], [2.071, 5.416, 20.031], [5.464, 2.351, 22.627], [1.374, 4.516, 16.429], [3.713, 5.11, 24.388], [0.21, 1.233, 22.92], [3.726, 7.918, 24.449], [7.095, 7.743, 18.977], [8.53, 6.264, 18.639], [5.465, 3.82, 24.016], [7.22, 7.919, 24.447], [5.471, 7.603, 22.625], [5.483, 5.144, 20.302], [0.139, 5.939, 20.624], [8.963, 5.079, 22.441], [-0.035, 7.535, 18.463], [5.89, 1.198, 18.69], [8.973, 9.071, 24.018], [8.974, 7.601, 22.633], [0.556, 8.537, 16.969], [0.046, 1.021, 20.834], [7.067, 3.862, 20.312], [0.225, 7.916, 24.454], [0.997, 5.774, 14.832], [5.512, 0.012, 20.326], [0.417, 2.184, 19.244], [7.216, 1.235, 22.916], [5.473, 9.068, 24.017], [7.17, 6.424, 20.79], [4.455, 3.998, 19.115], [5.468, -0.174, 22.435], [7.211, 5.111, 24.394], [7.22, 6.486, 22.921], [3.717, -0.141, 24.39], [1.961, 2.347, 22.637], [8.969, -0.174, 22.43], [1.956, 5.075, 22.439], [3.78, 0.991, 20.744], [4.209, 9.763, 16.192], [3.752, 6.146, 20.828], [5.782, 6.134, 18.536], [0.214, 5.108, 24.399], [1.972, 9.068, 24.022], [8.796, 8.798, 18.574], [8.962, 2.353, 22.628], [0.022, 0.22, 16.426], [0.845, 9.487, 11.992], [1.843, 7.335, 19.25], [4.968, 9.596, 12.453], [6.639, 2.788, 15.23], [0.88, 3.651, 12.407], [9.075, 1.015, 18.626], [1.636, 1.094, 11.812], [3.06, 9.213, 13.802], [5.722, 8.027, 14.832], [0.83, 2.712, 17.178], [2.195, 9.444, 20.183], [3.58, 1.87, 18.169], [8.873, 4.236, 15.025], [2.524, 5.119, 17.959], [6.237, 8.587, 17.394], [-0.064, 5.635, 17.311], [10.016, 5.447, 13.089], [4.934, 3.162, 16.685], [8.176, 6.91, 15.502], [3.169, 6.525, 14.258]]}, "run_times": ["melt and quench of 2 cells with the learned potential PET-MAD, 64 runs (165 atoms): 2,107 to 7,137 s each on 4 vCPUs (AMD EPYC, Intel Xeon).", "r²SCAN relaxation, 128 runs (165 atoms): 450 to 18,720 s each on 16 vCPUs (AMD EPYC, Intel Xeon).", "HSE06 single point, 4 runs (165 atoms): 809 to 3,202 s each on 16 vCPUs (AMD EPYC, Intel Xeon)."]}